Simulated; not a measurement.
{"formula": "Ba4Ti3O10", "space_group": "Fmm2", "property": "phonon spectrum", "method": {"name": "harmonic phonons by finite displacements in r²SCAN", "program": "The DFT code for the forces and phonopy 4.13 for the interpolation, with our own scripts for the force constants and sums", "known_error": "In our tests of r²SCAN on insulators without moments, the highest optical frequency at Γ, without any longitudinal shift, was typically 1.3% from the measured one (91 crystals) and the entropy at 298 K 1.2% (62), with nine in ten within about 6 and 4%, but one soft polar mode was 30% too low."}, "notes": ["The force constants are from frozen waves at 8 distinct wavevectors, on a superlattice that is at least 11 Å across.", "The LO–TO splitting is from Born charges and ε∞ found by perturbation theory with r²SCAN.", "The optical frequencies at Γ are without the shift of the longitudinal modes.", "The sums over the modes are given whether or not the crystal survives to each temperature, and leave out anharmonicity and thermal expansion.", "An instability between the calculated wavevectors could be missed, as could a weak one to a uniform strain.", "The Debye temperature is that of a Debye spectrum with the same mean frequency, and can lie far from the usual one, which rests on the sound waves.", "The dispersion's lines are in the reciprocal axes of the conventional cell, and run from Γ up to the wave that doubles the primitive cell. A point with * is interpolated, which is least sure for the lowest branches, and can make a real mode imaginary. At ζ = 0 the longitudinal modes have their shift for that direction.", "Wavevectors q are in the reciprocal axes of the conventional cell.", "The remaining notes are on the crystal's structure and ground state.", "The gap in r²SCAN is typically 20 to 30% too narrow, by our tests."], "values": {"has_imaginary_modes": false, "highest_frequency_cm-1": 770, "optical_frequencies_at_gamma_cm-1": [64, 65, 82, 82, 104, 104, 108, 116, 149, 165, 168, 169, 170, 179, 184, 186, 212, 226, 226, 239, 256, 259, 268, 274, 278, 285, 293, 299, 302, 310, 311, 316, 317, 329, 329, 343, 451, 458, 462, 469, 479, 495, 497, 515, 525, 595, 636, 652], "highest_longitudinal_frequency_at_gamma_cm-1": 676, "frequencies_at_zone_boundary_cm-1": {"q = (0, 1, 0)": [29, 29, 49, 49, 59, 75, 91, 91, 102, 102, 137, 145, 163, 167, 171, 172, 183, 184, 185, 223, 224, 227, 245, 260, 262, 269, 272, 279, 293, 296, 299, 310, 311, 316, 317, 329, 330, 343, 445, 458, 469, 473, 479, 486, 497, 515, 525, 599, 623, 654, 657], "q = (1/2, 1/2, 1/2)": [81, 91, 92, 94, 101, 104, 104, 107, 107, 110, 112, 146, 184, 195, 195, 197, 208, 214, 223, 233, 245, 248, 257, 258, 259, 267, 285, 305, 312, 330, 334, 339, 341, 358, 372, 393, 408, 411, 430, 436, 446, 452, 456, 466, 470, 524, 528, 532, 715, 716, 735], "q = (0, 0, 1)": [94, 102, 108, 110, 113, 114, 114, 122, 124, 126, 127, 134, 153, 174, 180, 187, 189, 196, 203, 203, 222, 227, 236, 257, 268, 280, 311, 320, 328, 340, 343, 378, 381, 381, 390, 407, 408, 423, 428, 430, 443, 452, 468, 477, 484, 558, 559, 585, 751, 754, 770], "q = (1, 0, 0)": [99, 101, 102, 107, 114, 117, 117, 123, 124, 125, 128, 134, 153, 174, 185, 187, 187, 196, 199, 203, 216, 234, 237, 256, 267, 281, 309, 321, 327, 344, 345, 369, 380, 382, 394, 407, 408, 423, 428, 431, 443, 453, 464, 480, 483, 558, 559, 585, 751, 754, 770]}, "dispersion_cm-1": {"(ζ, 0, 0)": {"ζ = 0": [0, 0, 0, 64, 65, 83, 83, 104, 104, 108, 116, 149, 168, 169, 170, 179, 180, 185, 186, 212, 226, 239, 254, 256, 259, 274, 278, 285, 293, 298, 302, 310, 311, 316, 317, 329, 329, 343, 451, 451, 459, 462, 469, 495, 497, 515, 525, 595, 636, 652, 676], "ζ = 1/2*": [76, 79, 88, 95, 98, 100, 101, 110, 113, 115, 118, 129, 167, 185, 188, 193, 197, 202, 219, 220, 230, 235, 246, 252, 257, 274, 285, 314, 316, 320, 338, 343, 354, 362, 376, 386, 399, 404, 436, 446, 450, 461, 466, 480, 492, 538, 541, 567, 718, 720, 737], "ζ = 1": [99, 101, 102, 107, 114, 117, 117, 123, 124, 125, 128, 134, 153, 174, 185, 187, 187, 196, 199, 203, 216, 234, 237, 256, 267, 281, 309, 321, 327, 344, 345, 369, 380, 382, 394, 407, 408, 423, 428, 431, 443, 453, 464, 480, 483, 558, 559, 585, 751, 754, 770]}, "(0, ζ, 0)": {"ζ = 0": [0, 0, 0, 65, 65, 82, 83, 104, 104, 108, 124, 149, 165, 168, 169, 170, 184, 185, 191, 212, 226, 226, 249, 256, 266, 267, 274, 278, 293, 297, 299, 310, 311, 316, 317, 329, 329, 343, 451, 458, 460, 469, 479, 493, 497, 515, 525, 595, 628, 652, 658], "ζ = 1/2*": [18, 18, 34, 57, 57, 87, 87, 95, 103, 103, 132, 147, 164, 167, 170, 171, 184, 185, 187, 218, 225, 227, 247, 258, 264, 268, 274, 279, 293, 297, 299, 310, 311, 316, 317, 329, 330, 343, 447, 458, 467, 469, 479, 490, 497, 515, 525, 597, 625, 653, 657], "ζ = 1": [29, 29, 49, 49, 59, 75, 91, 91, 102, 102, 137, 145, 163, 167, 171, 172, 183, 184, 185, 223, 224, 227, 245, 260, 262, 269, 272, 279, 293, 296, 299, 310, 311, 316, 317, 329, 330, 343, 445, 458, 469, 473, 479, 486, 497, 515, 525, 599, 623, 654, 657]}, "(0, 0, ζ)": {"ζ = 0": [0, 0, 0, 64, 65, 82, 83, 104, 104, 109, 116, 149, 165, 169, 170, 179, 184, 184, 187, 215, 226, 226, 239, 259, 267, 270, 274, 278, 285, 299, 302, 307, 311, 314, 317, 329, 329, 343, 447, 458, 462, 469, 478, 479, 495, 500, 515, 594, 636, 651, 674], "ζ = 1/2": [67, 78, 87, 92, 97, 98, 100, 112, 116, 117, 117, 129, 174, 182, 183, 191, 194, 199, 224, 229, 231, 234, 251, 253, 257, 263, 287, 298, 299, 321, 322, 349, 355, 361, 382, 383, 400, 404, 428, 444, 458, 470, 494, 501, 505, 508, 518, 527, 718, 720, 737], "ζ = 1": [94, 102, 108, 110, 113, 114, 114, 122, 124, 126, 127, 134, 153, 174, 180, 187, 189, 196, 203, 203, 222, 227, 236, 257, 268, 280, 311, 320, 328, 340, 343, 378, 381, 381, 390, 407, 408, 423, 428, 430, 443, 452, 468, 477, 484, 558, 559, 585, 751, 754, 770]}}, "density_of_states": {"bin_width_cm-1": 40, "percent_of_modes": [0, 3, 17, 4, 10, 9, 8, 8, 7, 6, 6, 8, 4, 4, 1, 0, 1, 2, 3, 0]}, "mean_frequency_cm-1": 303, "mean_frequency_by_element_cm-1": {"Ba": 115, "Ti": 303, "O": 378}, "debye_temperature_of_the_mean_frequency_K": 581, "widest_gap_cm-1": 24, "branch_groups": [{"branches": 48, "range_cm-1": [0, 599], "kinetic_energy_percent": {"O": 57, "Ba": 25, "Ti": 18}}, {"branches": 3, "range_cm-1": [623, 770], "kinetic_energy_percent": {"O": 90, "Ti": 10}}], "zero_point_energy_meV_per_atom": 56.3, "vibrational_free_energy_meV_per_atom": {"50 K": 56, "100 K": 54, "200 K": 43, "298 K": 24, "600 K": -74, "1000 K": -259}, "vibrational_entropy_J_per_K_mol_atoms": {"50 K": 1.6, "100 K": 6.0, "200 K": 15.1, "298 K": 22.6, "600 K": 38.2, "1000 K": 50.5}, "isochoric_heat_capacity_J_per_K_mol_atoms": {"50 K": 3.7, "100 K": 9.4, "200 K": 17.0, "298 K": 20.4, "600 K": 23.6, "1000 K": 24.4}, "isochoric_specific_heat_at_298_K_J_per_g_K": 0.407, "mean_on_site_force_constant_N_per_m": {"Ba": 128, "Ti": 321, "O": 156}, "rms_displacement_along_one_axis_at_298_K_Å": {"Ba": 0.075, "Ti": 0.068, "O": 0.082}, "rms_displacement_along_one_axis_at_0_K_Å": {"Ba": 0.035, "Ti": 0.039, "O": 0.058}, "rms_displacement_by_axis_at_298_K_Å": {"Ba": {"a": 0.078, "b": 0.071, "c": 0.077}, "Ti": {"a": 0.067, "b": 0.072, "c": 0.064}, "O": {"a": 0.083, "b": 0.08, "c": 0.084}}}, "structure": {"cell": {"a": 5.701, "b": 29.168, "c": 5.722}, "sites": [["Ba", "8c", 0, 0.0677, 0], ["Ba", "8c", 0, 0.2016, 0.0016], ["Ti", "4a", 0, 0, 0.4855], ["Ti", "8c", 0, 0.1374, 0.4879], ["O", "8c", 0, 0.068, 0.5158], ["O", "8c", 0, 0.2036, 0.5152], ["O", "8d", 0.244, 0, 0.2691], ["O", "16e", 0.2446, 0.1369, 0.2669]], "relaxed_in": "r²SCAN", "starting_structure": "a calculated one from the Materials Project"}, "ground_state": {"method": "r²SCAN", "program": "dft", "energy_above_hull_meV_per_atom": 3, "magnetic_order": "none"}, "notes_on_the_results": {"notes": ["The zone's boundary is listed only where a wave doubles the cell. The softest mode there has 62% of its kinetic energy on Ba, 20% on O and 18% on Ti, and moves the atoms mostly along c."]}, "run_times": {"this_property": ["r²SCAN single point (17 atoms, 144 k-points): 38 s on 4 vCPUs (AMD EPYC).", "r²SCAN single point, 189 runs: from 13 s (17 atoms, 144 k-points) to 97 s (34 atoms, 72 k-points) on 16 vCPUs, summing to 2.3 h.", "r²SCAN DFPT permittivity and Born charges with their ground state (17 atoms, 60 k-points, further k-points of its own for the field's response): 18 s on 16 vCPUs (AMD EPYC).", "phonopy, phonon spectrum and thermal properties from given force constants (17 atoms): 6 s on 4 vCPUs (AMD EPYC).", "phonopy, phonon density of states from given force constants (17 atoms): 4 s on 4 vCPUs (AMD EPYC).", "phonopy, phonon dispersion from given force constants (17 atoms): 2 s on 4 vCPUs (AMD EPYC).", "Together these used 37 vCPU-hours."]}}